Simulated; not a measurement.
{"formula": "InAl2CrS6", "space_group": "C2/c", "property": "magnetic ground state among collinear orders", "method": {"name": "r²SCAN", "program": "dft", "known_error": "On insulators without a U in our tests, it told rightly whether a magnet has a net moment or is an antiferromagnet in 124 of 135, missed measured ordered moments by 0.4 μB on average, and gave an order to 9 of 22 that really have none. Its competing phases and elements may have used any of our builds. Put on one zero, their energies agreed within 0.13 meV per atom in nine of ten, but about one magnetic run in fifty ended in another state."}, "notes": ["The moments are spins alone, and a site's is that within a sphere whose radius is about 0.4 of its atom's shortest bond.", "A label such as S1 counts that element's sites, in the structure's order."], "caution": "Some of these results are doubtful; see the notes after them.", "values": {"magnetic_order": "ferromagnetic", "kind_of_order_is_decided_in_this_method": false, "net_moment_μB_per_formula_unit": 3.0, "magnetisation_T": 0.17, "site_moments_μB": {"Cr": 2.78, "S1": -0.05}, "list_of_orders": [{"order": "spins opposed in none of the Cr–Cr pairs at 3.72 Å and half at 7.09 Å", "energy_meV_per_magnetic_atom": -0.1}, {"order": "spins opposed in none of the Cr–Cr pairs at 3.72 Å and all at 7.09 Å", "energy_meV_per_magnetic_atom": -0.1}, {"order": "parallel spins", "energy_meV_per_magnetic_atom": 0}, {"order": "spins opposed in 1/4 of the Cr–Cr pairs at 3.72 Å and 3/4 at 7.09 Å", "energy_meV_per_magnetic_atom": 2.0}, {"order": "spins opposed in all of the Cr–Cr pairs at 3.72 Å and all at 7.09 Å", "energy_meV_per_magnetic_atom": 18.3}]}, "structure": {"cell": {"a": 11.897, "b": 10.916, "c": 6.349, "beta": 101.59}, "sites": [["In", "4e", 0, 0.2294, 0.25], ["Al", "8f", 0.1922, 0.0933, 0.8007], ["Cr", "4e", 0, 0.5888, 0.25], ["S", "8f", 0.1096, 0.4198, 0.1169], ["S", "8f", 0.1253, 0.2649, 0.6251], ["S", "8f", 0.1334, 0.0753, 0.1112]], "relaxed_in": "r²SCAN", "starting_structure": "a calculated one from the Alexandria database"}, "ground_state": {"method": "r²SCAN", "program": "dft", "energy_above_hull_meV_per_atom": 45}, "notes_on_the_results": {"notes": ["By their coarse meshes of k-points, the list's energies can be several meV off.", "The magnetic order is undecided, since the lowest states are too close to rank with confidence. One of them has opposed spins and no net moment, and the values are for another.", "No state is clearly lower than this one, of those found from 11 collinear starts. The list's distances and energies, per Cr, are from rougher runs with fewer k-points, on the structure relaxed from parallel spins. With the full k-points, and relaxed only where that promised a gain, the best other state lies 0.1 meV per Cr lower. That is so slight that parallel spins are shown by convention. The gap depends on the order: in r²SCAN and on the same k-points, another state, with opposed spins and no net moment, has a gap that is 0.07 eV wider. In the rougher runs, an opposed order at −0.1 meV per Cr has a gap in r²SCAN that is 0.22 eV wider than parallel spins'. The list leaves out further states, from +4.1 up.", "Without a U, the gap in r²SCAN of a compound with moments on an open d shell can be several times too narrow."]}}